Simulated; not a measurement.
{"formula": "Mg4PtAg2", "space_group": "R-3m", "property": "optical response and colour of a metal", "method": {"name": "r²SCAN", "program": "dft", "known_error": "In our tests on 21 metals, its reflectance near 633 nm missed the measured one by 4 percentage points in the median, but by 19 to 28 in copper, TiN and AuAl₂, and in an earlier test by 38 in VN."}, "notes": ["The spectrum is that of independent particles, without local fields or spin–orbit coupling. The free electrons' damping isn't calculated, but taken as 0.1 eV. The transitions between bands are smeared by 0.1 eV, and their lifetimes, which would smooth peaks and dips, are left out.", "A reflectance is a flat surface's at normal incidence, and the colour is that of its mirror reflection in daylight. They and ε are means over polarisations. The film is free-standing and has that mean ε, and the sunlight is AM1.5G. The sphere is far smaller than the wavelength, and a value for a range is a mean over photon energy.", "r²SCAN puts the filled d bands of Ag too high, so any transitions from them begin too low, in a true metal by some tenths of an eV.", "The lowest plasmon is taken as the first energy at which ε₁ rises through zero with an ε₂ under 2, or under 5 if that zero is sharp. The strongest peak of energy loss can lie far higher. Over 8 eV ε₁ often grazes zero, so the plasmon can be many eV wide, and another zero could have counted. Its energy hasn't been tested against measurement."], "structure": {"cell": {"a": 4.549, "c": 22.23}, "sites": [["Mg", "6c", 0, 0, 0.1257], ["Mg", "6c", 0, 0, 0.3747], ["Pt", "3a", 0, 0, 0], ["Ag", "6c", 0, 0, 0.2524]], "relaxed_in": "r²SCAN", "starting_structure": "a calculated one from the Alexandria database"}, "values": {"unscreened_plasma_energy_of_free_electrons_eV": 5.75, "least_unscreened_plasma_energy_over_polarisations_eV": 4.87, "polarisation_of_plasmon_and_onset": "across c", "lowest_plasmon_eV": 8.44, "interband_onset_eV": null, "reflectance_percent": {"450 nm": 68, "550 nm": 72, "633 nm": 72, "650 nm": 72}, "permittivity_at_633_nm": {"ε1": -16, "ε2": 17}, "interband_ε2": {"0.5 eV": 40, "0.75 eV": 42, "1 eV": 32, "1.25 eV": 35, "1.5 eV": 33, "2 eV": 16, "3 eV": 6.5, "5 eV": 3.5}, "plasmonic_quality_−ε1/ε2_at_633_nm": 0.89, "colour_CIELAB": {"L*": 88, "a*": -1, "b*": 3, "C*": 3}, "sunlight_absorbed_by_an_opaque_piece_percent": 28, "daylight_through_a_10_nm_film_percent": 27, "width_of_hyperbolic_range_eV": 0.0, "absorption_of_a_small_sphere_in_water_um2_per_um3": {"400 to 700 nm": 20, "700 to 1350 nm": 3.7}, "mean_interband_ε2_from_800_to_2500_nm": 36}, "ground_state": {"method": "r²SCAN", "program": "dft", "energy_above_hull_meV_per_atom": 71, "magnetic_order": "none"}, "notes_on_the_results": {"notes": ["The free electrons' plasma energy is 5.75 eV (6.1 across c and 4.9 along c). The plasmon is given for light polarised across c, where the crystal conducts best. With the transitions between bands, the lowest plasmon lies at 8.44 eV, where that polarisation's ε₁ rises through zero and ε₂, with the free electrons' part, is 1.8.", "For light polarised across c, the ε₂ of the transitions between bands is already over 1 at 0.3 eV, the lowest energy that is looked at, so no onset is given. A clear window, in which it stays under 1 just above the plasmon, is looked for only where the plasmon lies under 5 eV.", "The absorption of a small sphere of it in water has no strong, clear peak between 0.5 and 5 eV, but rises to 135 μm² per μm³ by 5 eV. The sphere's plasmon needs ε₁ near −3.5 and a small ε₂."]}, "run_times": {"this_property": ["r²SCAN single point with independent-particle optics (7 atoms, 500 k-points, 94 bands, k·p interpolation between the k-points): 68 s on 4 vCPUs (Intel Xeon)."]}}